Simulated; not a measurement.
{"formula": "BaInCl3", "space_group": "P2_1/m", "property": "relaxed structure and formation energy", "method": {"name": "r²SCAN+rVV10", "program": "dft"}, "notes": ["A learned potential took the relaxation's first steps, and DFT finished it. No distortion of lower symmetry was looked for, except any that an order of spins or orbitals brings, so the crystal may be unstable against one.", "The hull is built from a list of measured and predicted phases of these elements, in the same method. Most of those were relaxed by a learned potential and then loosely by DFT, which in a few left the potential's cell as it was.", "A label such as Cl1 counts that element's sites, in the structure's order.", "The formation energy is relative to bcc Ba, fcc In and Cl₂ molecules.", "Our list of phases has no other structure of this formula, so none was compared.", "The gap of a halide in r²SCAN+rVV10 is typically 25 to 35% too narrow, by our tests."], "structure": {"cell": {"a": 8.56, "b": 4.348, "c": 9.195, "beta": 112.76}, "sites": [["Ba", "2e", 0.0136, 0.25, 0.2499], ["In", "2e", 0.5333, 0.25, 0.2822], ["Cl", "2e", 0.1729, 0.25, 0.9975], ["Cl", "2e", 0.1684, 0.25, 0.6188], ["Cl", "2e", 0.6861, 0.25, 0.6354]], "relaxed_in": "r²SCAN+rVV10", "before_relaxation": {"source": "a calculated one from the Alexandria database", "space_group": "P2_1/m", "cell": {"a": 8.866, "b": 4.453, "c": 9.444, "beta": 114.59}, "sites": [["Ba", "2e", 0.013, 0.25, 0.2493], ["In", "2e", 0.5316, 0.25, 0.2902], ["Cl", "2e", 0.1682, 0.25, 0.9985], ["Cl", "2e", 0.1709, 0.25, 0.626], ["Cl", "2e", 0.6948, 0.25, 0.6387]]}}, "values": {"formation_energy_eV_per_atom": -2.163, "energy_above_hull_meV_per_atom": 60, "cohesive_energy_eV_per_atom": 3.92, "band_gap_eV": 3.45, "gap_is_direct": false, "least_direct_gap_eV": 3.51, "density_g_per_cm3": 3.77, "volume_Å3_per_atom": 31.56, "magnetic_order": "none", "dimensions_of_bonding": 3, "is_polar": false, "nearest_neighbours_Å": {"In–Cl": 3.0, "Ba–Cl": 3.1}, "neighbours": {"Ba": "8 Cl at 3.10 to 3.22 Å", "In": "6 Cl at 3.00 to 3.21 Å", "Cl1": "3 Ba (2 at 3.10 and 1 at 3.11 Å) and 1 In at 3.18 Å", "Cl2": "3 Ba (1 at 3.13 and 2 at 3.17 Å) and 2 In at 3.21 Å", "Cl3": "3 In (1 at 3.00 and 2 at 3.15 Å) and 2 Ba at 3.22 Å"}, "lowest_mixture_of_other_formulas": [{"formula": "BaCl2", "space_group": "Pnma", "share_of_atoms": 0.6, "formation_energy_eV_per_atom": -3.03, "structure_is_from": "the Materials Project"}, {"formula": "In7Cl9", "space_group": "Pa-3", "share_of_atoms": 0.356, "formation_energy_eV_per_atom": -1.137, "structure_is_from": "the Materials Project"}, {"formula": "In", "share_of_atoms": 0.044}], "energy_above_that_mixture_meV_per_atom": 60}, "notes_on_the_results": {"notes": ["Through its 8 Cl, Ba shares faces with 2 Ba and 1 In, edges with 4 Ba and 3 In, and corners with 6 In. Through its 6 Cl, In shares a face with 1 Ba, edges with 3 Ba and 4 In, and corners with 6 Ba.", "No moments survive from a start with parallel spins.", "The band gap is indirect, from Γ to the zone-boundary point k = (0.5, 0, 0). The least direct gap lies at a point near k = (0.1, 0, −0.04). Here k is in the reciprocal axes of the conventional cell."], "on_the_method": {"known_error": "On compounds with a large volume per atom in our tests, it missed measured formation enthalpies by 0.06 eV per atom and volumes by 1.7% on average. Its competing phases and elements may have used any of our builds. Put on one zero, their energies agreed within 0.13 meV per atom in nine of ten, but about one magnetic run in fifty ended in another state."}}, "run_times": {"relaxation_and_ground_state": ["The learned potential PET-MAD, first guess at the structure, which DFT may not use (10 atoms): 13 s on 4 vCPUs (Intel Xeon).", "r²SCAN+rVV10 single point (10 atoms, 32 k-points, spin-polarised): 20 s on 4 vCPUs (Intel Xeon).", "r²SCAN+rVV10 relaxation, 2 runs (10 atoms): 9 s (32 k-points, 7 steps) and 9 s (120 k-points, 2 steps) on 16 vCPUs (Intel Xeon).", "r²SCAN+rVV10 single point with band energies (10 atoms, 32 k-points, bands at 86 k-points): 8 s on 16 vCPUs (Intel Xeon).", "r²SCAN+rVV10 single point with band energies, 2 runs (10 atoms, 32 k-points): 11 s (bands at 10 k-points) and 19 s (bands at 27 k-points) on 4 vCPUs (Intel Xeon).", "Together these used 11 vCPU-minutes."]}}